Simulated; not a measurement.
{"formula": "LuCoC2", "space_group": "Amm2", "property": "sound speeds, the Debye temperature, and rough estimates of the thermal conductivity", "method": {"name": "Christoffel's equation for sound, starting from the crystal as relaxed in PBE", "program": "dft", "run_in": "PBE", "by_quantity": ["Debye temperature, longitudinal speed of sound, transverse speed of sound: PBE, from the elastic constants"], "in_general": "The elastic constants, from strained cells in the ground state's own method, give the speeds and the Debye temperature. Cahill's model gives the conductivity of a glass, and Slack's formula a rough one for the crystal, with no scattering calculated and the anharmonicity guessed from Poisson's ratio. In our test on 51 measured crystals, with r²SCAN's elastic constants, Slack's was typically off by a factor of 2.6, either way. The ground state's own program gives the stresses. Our own scripts fit the elastic constants to them, and apply the published formulas."}, "structure": {"cell": {"a": 3.454, "b": 4.476, "c": 5.937}, "sites": [["Lu", "2a", 0, 0, 0], ["Co", "2b", 0.5, 0, 0.3822], ["C", "4e", 0.5, 0.1542, 0.6935]], "relaxed_in": "PBE", "starting_structure": "a calculated one from the Materials Project"}, "values": {"longitudinal_sound_speed_of_a_polycrystal_in_km/s": 5.74, "shear_sound_speed_of_a_polycrystal_in_km/s": 3.27, "Debye_mean_of_the_sound_speeds_in_km/s": 3.59, "highest_sound_speed_in_any_direction_in_km/s": 6.8, "lowest_sound_speed_in_any_direction_in_km/s": 2.99, "acoustic_impedance_of_a_polycrystal_in_MRayl": 53.6, "Debye_temperature_from_the_elastic_constants_in_K": 474, "least_lattice_thermal_conductivity_at_300_K_by_Cahill's_model_in_W/(m_K)": 1.15, "lattice_thermal_conductivity_at_300_K_by_Slack's_formula_in_W/(m_K)": null}, "notes_on_the_results": {"notes": ["Sound, from the elastic constants by the DFT code's PBE: in a polycrystal 5.74 km/s lengthwise and 3.27 in shear, from a bulk modulus of 175 GPa, a shear modulus of 99.7 GPa and a density of 9.33 g/cm³. Its acoustic impedance is 53.6 MRayl.", "The three waves' speeds in km/s are 4.83, 3.01 and 2.99 along a; 6.73, 3.83 and 2.99 along b; 6.06, 3.83 and 3.01 along c. Over all directions they range from 2.99 to 6.80.", "Debye temperature: 474 K, from a mean speed of 3.59 km/s, which is over the single crystal's directions and weights the slowest waves most.", "Cahill's model gives 1.15 W/(m K) at 300 K for the conductivity that its lattice would have as a glass, which is roughly the least that it could have.", "In PBE it is a metal, whose electrons carry and scatter heat, so Slack's estimate is left out."]}, "run_times": {"this_calculation": ["PBE relaxation in a fixed cell for the elastic constants, 6 runs (4 atoms, 8,400 k-points): from 90 s (5 steps) to 2.5 min (6 steps) on 16 vCPUs, summing to 12 min."]}}